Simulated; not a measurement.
{"formula": "MoSeS", "space_group": "P6_3mc", "property": "one free layer's structure and bands, and the energy to peel it off the crystal", "method": {"name": "r²SCAN+rVV10", "program": "dft", "known_error": "In our tests its exfoliation energies lay within the wide scatter of measurements for three crystals and 35% under the one measurement for a fourth, the gaps of 11 monolayers were on average a fifth narrower than tunnelling spectra give on a substrate (which itself narrows them), and the ionisation energies of three dichalcogenides were within 0.15 eV of the usual values on a substrate, so that with the narrow gaps their affinities came out 0.4 to 0.6 eV too large, while wide-gap BN's ionisation energy was 1.5 eV too small."}, "notes": ["A layer's two faces differ, and the crystal's layers all point one way, so the free layer's energy includes that of the field across it, which the crystal lacks.", "The layer is polar, so its ionisation energies and affinities are for its lower face and then its upper one, by the heights in its structure.", "The layer's values leave out spin–orbit coupling.", "The shortest contact between the crystal's layers is Se–S.", "The layer was relaxed with about 14 Å of vacuum between its images, keeping its symmetry, and wasn't tested for distortions or unstable vibrations. Its cell is converged to about 0.3% by its stress, with any steps made between relaxations in fixed cells.", "The space group and the ground state are the bulk crystal's, as are the sizes of the errors in the later notes, though their warnings about the method hold for the layer too."], "caution": "Some of these results are doubtful; see the notes after them.", "structure": {"free_layer": {"layer_group_in_its_standard_setting": "p3m1", "cell": {"a": 3.238, "b": 3.238, "gamma": 120.0}, "columns": ["element", "x", "y", "height_Å"], "atoms": [["Mo", 0.6667, 0.3333, 0.084], ["Se", 0.3333, 0.6667, -1.606], ["S", 0.3333, 0.6667, 1.606]], "relaxed_in": "r²SCAN+rVV10"}, "bulk_crystal": {"cell": {"a": 3.238, "c": 12.733}, "sites": [["Mo", "2b", "1/3", "2/3", 0], ["Se", "2b", "1/3", "2/3", 0.367], ["S", "2b", "1/3", "2/3", 0.6195]], "relaxed_in": "r²SCAN+rVV10", "starting_structure": "a calculated one from the Open Quantum Materials Database"}}, "values": {"exfoliation_energy_meV_per_Å2": 24.2, "exfoliation_energy_meV_per_atom": 73, "layer_band_gap_eV": 1.66, "layer_gap_is_direct": null, "layer_least_direct_gap_eV": 1.69, "layer_least_direct_gap_at": "K", "layer_ionisation_energy_eV": [5.51, 6.25], "layer_electron_affinity_eV": [3.85, 4.59], "layer_step_in_vacuum_level_eV": 0.74, "layer_magnetic_order": "none", "layer_thickness_between_outermost_nuclei_Å": 3.21, "layer_strain_when_freed_percent": 0.0, "layer_spacing_in_the_crystal_Å": 6.37, "shortest_contact_between_layers_Å": 3.66}, "ground_state": {"method": "r²SCAN+rVV10", "program": "dft", "energy_above_hull_meV_per_atom": 6, "magnetic_order": "none"}, "notes_on_the_results": {"notes": ["The layer's gap comes out indirect, with its valence top at Γ and its conduction bottom at K, but by under 0.1 eV, too little for the method to settle.", "The layer's gap in HSE06 isn't given, since that is set up only for a layer with a gap of its own whose two faces' vacuum levels differ by under 0.5 eV.", "The remaining notes are on the crystal's structure and ground state.", "At its size, the gap in r²SCAN+rVV10 is typically 20 to 40% too narrow, by our tests, and can be under half the real one."]}, "run_times": {"this_property": ["r²SCAN+rVV10 single point, 7 runs: from 4 s (3 atoms, 49 k-points, cell with vacuum) to 24 s (6 atoms, 300 k-points) on 4 vCPUs, summing to 82 s.", "r²SCAN+rVV10 relaxation in a fixed cell, 2 runs (3 atoms, 100 k-points, cell with vacuum, 4 steps): 5 to 6 s each on 4 vCPUs (AMD EPYC).", "r²SCAN+rVV10 single point with band energies, 2 runs (3 atoms, 49 k-points, cell with vacuum): 5 s (bands at 16 k-points) and 8 s (bands at 72 k-points) on 4 vCPUs (AMD EPYC).", "Together these used 7.1 vCPU-minutes."]}}